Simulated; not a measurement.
{"formula": "Sr3CrSbO7", "space_group": "I4mm", "property": "lattice thermal conductivity", "of": {"temperature_K": 300}, "method": {"name": "harmonic phonons by finite displacements in r²SCAN+U", "program": "Our DFT code for the forces and phonopy 4.13 for the interpolation, with our own scripts for the force constants and sums", "known_error": "In our tests of r²SCAN, 11 of 136 crystals with a measured structure had an imaginary mode, and in 7 crystals whose lowest mode was at 20i to 73i cm⁻¹, VASP's lay within 9 cm⁻¹ of it."}, "notes": ["Its magnetic state has less symmetry than its space group, as has any distortion that comes with it, which can split modes, and where it makes two kinds of one named point, the softer is listed.", "Wavevectors q are in the reciprocal axes of the conventional cell.", "The values leave out spin–orbit coupling.", "The remaining notes are on the crystal's structure and ground state.", "In our tests on oxides, the gap in r²SCAN with a U missed measured ones by 0.5 eV on average, and was about as often too wide as too narrow.", "r²SCAN+U can choose the wrong magnetic order, or give one to a crystal that really has none."], "values": {"conductivity_W_per_m_K": null}, "structure": {"cell": {"a": 3.942, "c": 20.743}, "sites": [["Sr", "2a", 0, 0, 0], ["Sr", "2a", 0, 0, 0.1628], ["Sr", "2a", 0, 0, 0.3712], ["Cr", "2a", 0, 0, 0.5773], ["Sb", "2a", 0, 0, 0.7765], ["O", "2a", 0, 0, 0.483], ["O", "2a", 0, 0, 0.6845], ["O", "2a", 0, 0, 0.8719], ["O", "4b", 0, 0.5, 0.0828], ["O", "4b", 0, 0.5, 0.2808]], "relaxed_in": "r²SCAN+U (U = 1 eV on Cr)", "starting_structure": "a calculated one, made by putting other elements into a structure from the Materials Project or the Crystallography Open Database and relaxing it with the learned potential PET-OMat"}, "ground_state": {"method": "r²SCAN+U", "program": "our DFT code", "energy_above_hull_meV_per_atom": 22, "magnetic_order": "antiferromagnetic"}, "notes_on_the_results": {"notes": ["No conductivity was calculated, since the Boltzmann equation needs every phonon to be real.", "There are imaginary modes at 3 of the 5 wavevectors that were calculated. The lowest calculated mode is 122i cm⁻¹ at q = (1/2, 1/2, 0). It has 100% of its kinetic energy on O, and moves the atoms mostly perpendicular to c. O moves furthest. So the crystal would distort at 0 K, unless zero-point motion prevents it. Heat can make such a structure stable, which harmonic phonons can't show."]}, "run_times": {"this_property": ["Our DFT code, r²SCAN+U single point, 97 runs (spin-polarised): from 52 s (24 atoms, 160 k-points) to 2.9 min (48 atoms, 80 k-points) on 16 vCPUs (AMD EPYC), summing to 2.9 h.", "Our DFT code, PBEsol+U single point, 4 runs (24 atoms, spin-polarised): from 14 s (20 k-points, light settings) to 29 s (36 k-points) on 4 vCPUs (AMD EPYC), summing to 79 s.", "Our DFT code, PBEsol+U single point, 2 runs (24 atoms, spin-polarised): 29 s (189 k-points) and 30 s (160 k-points) on 16 vCPUs (AMD EPYC).", "Our DFT code, PBEsol+U search for the lowest filling of the orbitals, 2 runs (24 atoms, 15 k-points, spin-polarised, light settings): 11 to 14 s each on 4 vCPUs (AMD EPYC).", "Our DFT code, PBEsol+U relaxation (24 atoms, 72 k-points, spin-polarised, 8 steps): 37 s on 16 vCPUs (AMD EPYC).", "Our DFT code, PBEsol+U single point with band energies, 2 runs (24 atoms, 189 k-points, spin-polarised): 26 s (bands at 10 k-points) and 44 s (bands at 80 k-points) on 16 vCPUs (AMD EPYC).", "Our DFT code, PBEsol+U DFPT permittivity and Born charges with their ground state (24 atoms, 189 k-points, further k-points of its own for the field's response, spin-polarised): 2.6 min on 16 vCPUs (AMD EPYC).", "phonopy, phonon spectrum and thermal properties from given force constants (12 atoms): 4 s on 4 vCPUs (Intel Xeon).", "phonopy, phonon density of states from given force constants (12 atoms): 3 s on 4 vCPUs (Intel Xeon).", "Together these used 49 vCPU-hours."]}}